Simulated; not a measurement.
{"formula": "Cs2OsO2F4", "space_group": "I4/mmm", "property": "refractive index and optical absorption", "method": {"name": "r²SCAN by independent particles, moved to HSE06's gap, without excitons, local fields, phonons or spin–orbit coupling", "program": "dft", "known_error": "In our tests on 54 crystals with direct gaps over 1.2 eV, it missed the refractive index measured below the gap by 3% on average, while Abbe numbers were about a quarter too high, and absorption near the edge was often only half the measured."}, "notes": ["If p, d or f levels of Os form a band edge, spin–orbit coupling mixes them, which can brighten a weak or forbidden transition, though not one that parity forbids, and can shrink the spread between polarisations.", "If this gap lies between the filled and the empty d levels of Os, excitations within that shell can absorb light far below it.", "The onsets share the error of HSE06's gap. In our tests on 13 compounds of Ru, Rh or Os without moments, to which it gave under 2.3 eV, HSE06's gap was always wider than the measured one, by 0.35 eV on average.", "Coordinates of k are in the reciprocal axes of the conventional cell.", "The remaining notes are on the crystal's structure and ground state.", "The gap in r²SCAN is typically 20 to 30% too narrow, by our tests."], "caution": "The crystal's structure or ground state is in some doubt; see the notes after the results.", "structure": {"cell": {"a": 6.551, "c": 8.749}, "sites": [["Cs", "4d", 0, 0.5, 0.25], ["Os", "2a", 0, 0, 0], ["O", "4e", 0, 0, 0.1986], ["F", "8h", 0.2137, 0.2137, 0]], "relaxed_in": "r²SCAN", "starting_structure": "a calculated one, made by putting other elements into a structure from the Materials Project or the Crystallography Open Database and relaxing it with the learned potential PET-OMat"}, "values": {"refractive_index_at_long_wavelengths": 1.68, "electronic_permittivity": 2.81, "refractive_index_at_589_nm": 1.71, "refractive_index_at_589_nm_by_polarisation": {"across c": 1.56, "along c": 1.97}, "birefringence_at_long_wavelengths": 0.367, "birefringence_at_589_nm": 0.416, "abbe_number": 29, "onset_of_direct_absorption_at_1_per_μm_eV": 5.39, "onset_above_band_gap_eV": 2.23, "onset_of_direct_absorption_at_10_per_μm_eV": 5.78, "direct_absorption_at_589_nm_per_μm": 0, "efficiency_of_an_ideal_solar_cell_0.5_μm_thick_by_direct_absorption_percent": 0.2}, "ground_state": {"method": "r²SCAN", "program": "dft", "energy_above_hull_meV_per_atom": 9, "magnetic_order": "none"}, "notes_on_the_results": {"notes": ["Every transition is moved up by 1.53 eV, which makes the least direct gap 3.16 eV, as in HSE06. That is also its band gap.", "The transition across r²SCAN's least direct gap, at the zone-boundary point k = (0.5, 0.5, 0), is forbidden or nearly so: its Kane energy 2|p|²/m is under 0.01 eV. The first transition at that point whose mean Kane energy is 1 eV or more lies 2.66 eV higher.", "Direct absorption that is under 1 per μm, but can still matter in a thick piece, begins at the least direct gap of 3.16 eV.", "Some polarisation reaches 1 per μm at 5.37 eV, and at 5.48 eV all of them do, a spread of 0.11 eV. By axis, it is first reached at 5.37 eV across c and 5.48 eV along c.", "Up to 10 eV, the mean ε₂, smoothed by 0.1 eV, has peaks of 15 at 5.9 eV, 0.93 at 7.2 eV, 1.4 at 8.0 eV and 2.6 at 9.2 eV.", "Sunlight (AM1.5G) offers 1.2 mA/cm² above the band gap of 3.16 eV, of which a film 500 nm thick on a mirror, with no reflection at its front, absorbs 0.1. With only the radiative loss of a perfect absorber with that gap, a film's efficiency would be 0.2%.", "The remaining notes are on the crystal's structure and ground state.", "The crystal lies 9 meV per atom above another structure of this formula, one from Alexandria in space group C2/m."]}, "run_times": {"this_property": ["HSE06 single point with band energies (9 atoms, 75 k-points, bands at 4 k-points): 13 s on 16 vCPUs (AMD EPYC).", "r²SCAN single point with independent-particle optics (9 atoms, 5×5×5 k-mesh, 79 bands, k·p interpolation between the k-points): 29 s on 4 vCPUs (Intel Xeon).", "r²SCAN single point with independent-particle optics (9 atoms, 5×5×5 k-mesh, 1 k-point for the optics, 21 empty bands): 9 s on 4 vCPUs (Intel Xeon).", "Together these used 6.0 vCPU-minutes."]}}